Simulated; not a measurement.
{"subject": "Diffusion of one Ge adatom on TiN(111), with a full layer of NH in the places of the next N", "series": ["Adatoms on TiN(111), with a full layer of NH in the places of the next N, in which the adatom changes"], "substrate": "The cell has Ti₄₈H₁₂N₄₈O₁₂ and one adatom, in 10.35 × 10.35 Å at 120°, and is 25.9 Å high. The slab was cut from the bulk crystal, with 7 atomic layers, of which 4 are Ti. The lowest 3 are held at the bulk's places. A held layer of O covers its back. Its lattice constants are r²SCAN+rVV10's. The full, ordered layer is an idealised ending. The clean slab was relaxed in each semilocal method, also from one random shake, which found nothing lower by over 0.02 eV.", "method": {"r²SCAN+rVV10": "Plane-wave PAW in the DFT code, with a cutoff of 570 eV (the middle of a smooth one), 3 × 3 k-points centred on Γ, Gaussian smearing of 0.15 eV extrapolated to zero, and a dipole correction. Sites and saddles were run without spin, unless a test of each found a lower magnetic state. Each site and saddle is converged to 0.03 eV/Å on DFT's own forces, and each saddle's DFT curvature along its path is negative or nearly zero, unless a doubt says otherwise. Forces had an SCF tolerance of 1e-6 eV an atom, which is looser than the default. Each energy had the default, and the program's search for lower electronic states.", "rev-vdW-DF2": "Converged in the same way in the same cell, with a cutoff of 510 eV. Its points began at r²SCAN+rVV10's, and it had no search of its own for other sites or paths.", "RPBE": "Converged in the same way in the same cell, with a cutoff of 510 eV. Its points began at r²SCAN+rVV10's, and it had no search of its own for other sites or paths.", "search": "The learned potential PET-MAD-S v1.6.0, corrected to this case's 11 r²SCAN+rVV10 points, proposed the structures. From 6 unlike places it found 2 sites and traced 4 paths between sites. Exchange with the surface's atoms isn't covered. Every energy here is DFT's, but which sites a saddle joins, and the stability of each point in other directions, rest on that corrected potential. Two uncorrected potentials also relaxed starts on and between the surface's caps, and gave no new low site.", "left_out": "The energies have no zero-point or thermal part, and no spin–orbit coupling. The cell is neutral, and the surface has no defects but those named."}, "known_errors": ["Against 87 measured barriers on flat faces, mostly of metals, r²SCAN+rVV10's median error is 26% (0.08 eV), more often too high than too low, which misses our mark of 20%. Between cases that share an adatom or a substrate and differ by over 0.1 eV, it has the right order in 169 of 186 pairs, with a mean error of 47% of the mean difference. The measurements have errors too, and those of different laboratories sometimes differ severalfold. Only 9 of them aren't on metals (Ge(001), Si(001), TiO2(110), graphene), and there the median error is 31% (0.09 eV), or 26% in PBEsol.", "Against 26 measured adsorption energies of metal atoms, nearly all on metals, r²SCAN+rVV10's median error is 26% (0.53 eV; always guessing the measured median gives 15%), and it binds too strongly in 21. That misses our mark of 10%.", "A harder search from other starts, begun on another potential, was made for 19 random cases of this sort (4 slower ones, on the less symmetric faces above all, had not ended, and may do worse). It changed 1 of 18 barriers by over 0.03 eV (+0.12 eV), and 3 more had a value in only one of the searches. Rearranged structures are only met by chance, and it met one over 0.1 eV below the usual search's lowest in 4 of those cases. In one its lowest site was 0.1 eV (3%) lower.", "Thicker or wider slabs of this sort weren't tried with an adatom."], "meanings": "An adsorption energy is from the clean slab and the free atom, and is negative where the atom binds. A barrier for hopping is the highest saddle on the lowest route that was found from the adatom's lowest site to a copy of it, less that site's energy. A structure counts as rearranged, and not as a site, if an atom of the slab has left its place, or if the adatom lies over 2 Å below where it would touch the slab from above (by covalent radii). Hydrogen isn't counted in that height, and at a site the hydrogens may have turned, and one may have left its atom, by up to 4.2 Å.", "doubts": ["Some of these results are doubtful; see the notes after them."], "energies_eV": {"barrier for hopping, in the easiest direction": {"r²SCAN+rVV10": 0.627, "rev-vdW-DF2": 0.55, "RPBE": 0.536}, "adsorption energy": {"r²SCAN+rVV10": -3.145, "rev-vdW-DF2": -3.23, "RPBE": -2.499}, "adsorption energy in a structure with a surface bond to H opened": {"r²SCAN+rVV10": -2.57, "rev-vdW-DF2": -2.56, "RPBE": -1.913}}, "agreement_between_methods": ["The barrier for hopping spans 0.091 eV among these 3 methods, or 16% of their mean size.", "The adsorption energy spans 0.731 eV among these 3 methods, or 25% of their mean size.", "The adsorption energy in a structure with a surface bond to H opened spans 0.657 eV among these 3 methods, or 28% of their mean size.", "They agree on the sign of each energy that more than one of them gives."], "rates_per_second": {"about": "At 25, 100, 250 and 400 °C, for crossing one copy of that saddle from the site that its barrier counts from, by transition-state theory with no tunnelling or recrossing. Every method takes r²SCAN+rVV10's prefactors, which treat the adatom alone, on a held slab, as a quantum harmonic oscillator. The prefactors haven't been checked against measurements, and an error of 0.1 eV in a barrier changes a rate 49-fold at 25 °C and 5.6-fold at 400 °C.", "hopping, in the easiest direction": {"prefactor": "4.8e12, 4.7e12, 4.7e12, 4.7e12 (from vibrations of 5.9, 5.9 and 7.8 THz at the site, and 7.2 and 8.0 THz across the saddle)", "r²SCAN+rVV10": "1.2e2, 1.6e4, 4.3e6, 9.5e7", "rev-vdW-DF2": "2.4e3, 1.8e5, 2.4e7, 3.6e8", "RPBE": "4.1e3, 2.7e5, 3.2e7, 4.6e8", "fastest_over_slowest": "35, 17, 7.5, 4.8"}}, "routes_in_r²SCAN+rVV10": {"barrier for hopping, in the easiest direction": "Routes of this height span the whole plane. On the corrected potential one of them has 3 moves, of 1.7, 0.1 and 1.7 Å, and advances by (-2.6, -1.5) Å. A move of under 0.3 Å is the surface's own rearrangement, such as a dimer's flip."}, "sites_and_saddles_in_r²SCAN+rVV10": {"lowest site": {"nearest_neighbours_A": "3 N at 1.99, 3 H at 2.39, 3 Ti at 2.98", "height_over_the_clean_slab's_outermost_atom_A": 0.26, "most_displaced_atom_of_the_slab": "H, by 0.64 Å", "adatom's_Bader_charge_e": 1.11, "adatom's_Hirshfeld_moment_muB": 0.0, "change_in_the_work_function_eV": 0.22, "atoms_around_the_adatom_A": "Ge 0.00 0.00 0.00; N 0.82 1.41 -1.13; N -1.63 0.00 -1.13; N 0.82 -1.41 -1.13; H -2.35 0.00 -0.41; H 1.18 -2.04 -0.41; H 1.18 2.04 -0.41; Ti -0.89 -1.54 -2.39; Ti -0.89 1.54 -2.39; Ti 1.78 0.00 -2.39; H -1.72 -2.98 -0.25; H 3.44 0.00 -0.25; H -1.72 2.98 -0.25; N 0.00 0.00 -3.55; N -1.73 3.00 -1.26; N 3.46 0.00 -1.26; N -1.73 -3.00 -1.26"}, "saddle of the hop": {"energy_over_the_lowest_site_eV": 0.627, "nearest_neighbours_A": "2 N at 1.90, 2 H at 2.33, 1 H at 2.78, 1 Ti at 2.78", "height_over_the_clean_slab's_outermost_atom_A": 0.46, "most_displaced_atom_of_the_slab": "H, by 0.77 Å", "adatom's_Bader_charge_e": 1.0, "adatom's_Hirshfeld_moment_muB": 0.0, "change_in_the_work_function_eV": 0.15, "adatom's_rough_share_of_the_motion_along_the_path": 0.84, "atoms_around_the_adatom_A": "Ge 0.00 0.00 0.00; N -0.05 -1.40 -1.28; N -0.05 1.40 -1.28; H 0.08 -2.22 -0.68; H 0.07 2.22 -0.68; H 2.74 0.00 -0.44; Ti 0.95 0.00 -2.62; H -2.77 0.00 -0.45; N -2.60 0.00 -1.45; N 2.60 0.00 -1.45; Ti -1.76 -1.48 -2.56; Ti -1.76 1.48 -2.56; N -0.85 0.00 -3.75; H -2.59 -2.96 -0.44; H -2.60 2.96 -0.44; H 2.60 3.00 -0.45; H 2.60 -3.00 -0.45; Ti 0.91 3.03 -2.60; Ti 0.91 -3.03 -2.60"}, "other site 1": {"energy_over_the_lowest_site_eV": 0.465, "nearest_neighbours_A": "1 N at 2.01, 1 N at 2.02, 1 N at 2.07, 1 H at 2.41, 1 H at 2.42, 1 H at 2.44, 1 Ti at 2.57", "height_over_the_clean_slab's_outermost_atom_A": 0.32, "most_displaced_atom_of_the_slab": "H, by 0.71 Å", "adatom's_Bader_charge_e": 1.02, "adatom's_Hirshfeld_moment_muB": 0.0, "change_in_the_work_function_eV": 0.25, "atoms_around_the_adatom_A": "Ge 0.00 0.00 0.00; N 1.61 -0.01 -1.19; N -0.83 1.41 -1.19; N -0.85 -1.47 -1.19; H 2.34 -0.22 -0.51; H -1.41 1.89 -0.50; H -1.31 -2.00 -0.47; Ti -0.06 -0.05 -2.57; H 1.67 2.93 -0.32; H 1.68 -3.01 -0.31; H -3.49 -0.04 -0.31; N 1.70 2.97 -1.33; N 1.70 -3.03 -1.33; N -3.49 -0.03 -1.33; Ti 2.55 1.49 -2.41; Ti -0.02 2.97 -2.41; Ti 2.55 -1.57 -2.44; Ti -0.01 -3.03 -2.41; Ti -2.66 1.44 -2.44; Ti -2.66 -1.51 -2.43; N 0.82 1.45 -3.64; N 0.82 -1.53 -3.65; N -1.77 -0.04 -3.66"}, "structure with a surface bond to H opened": {"found": "Apart from the search, by a relaxation that began with the atom inside such a bond. Here one N–H bond has gone from 1.01 to 2.61 Å, with that H 1.63 Å from the adatom. Any other method relaxed this structure.", "nearest_neighbours_A": "1 H at 1.63, 1 N at 1.83, 1 H at 2.81, 1 H at 2.89, 1 H at 2.97, 1 N at 3.11, 1 Ti at 3.12", "height_over_the_clean_slab's_outermost_atom_A": 0.78, "most_displaced_atom_of_the_slab": "H, by 1.88 Å, with its neighbours 1 Ge at 1.63 Å", "adatom's_Hirshfeld_moment_muB": 0.0, "atoms_around_the_adatom_A": "Ge 0.00 0.00 0.00; H 1.43 0.67 0.38; N -0.04 0.47 -1.77; H -0.09 -2.70 -0.78; H -2.57 -1.05 -0.79; H 2.68 -1.01 -0.78; N -0.04 -2.55 -1.78; Ti 0.84 -1.04 -2.82; H 2.48 1.84 -0.80; N 2.57 -1.04 -1.79; H -2.60 1.91 -0.78; N -2.62 -1.04 -1.80; Ti -1.75 0.45 -2.88; H -0.01 3.41 -0.78; Ti 0.83 1.93 -2.87; N 2.57 1.95 -1.81; N -2.62 1.94 -1.80; N -0.03 3.44 -1.80"}}, "clean_surface": {"work_function_eV": {"r²SCAN+rVV10": 2.51, "rev-vdW-DF2": 2.86, "RPBE": 2.53}, "top_layer's_d_band_centre_from_the_Fermi_level_eV": {"r²SCAN+rVV10": {"Ti": 1.07}}}, "free_atom": {"moment_muB": {"r²SCAN+rVV10": 2.0, "rev-vdW-DF2": 2.0, "RPBE": 2.0}}, "notes_on_the_results": {"doubts": ["The search's lowest site opens no bond of the surface's caps. A separate start, with the atom inside one of the surface's bonds to H, ended with one N–H bond open, 0.58 eV higher in r²SCAN+rVV10. That is only a local minimum, and other such structures, which can be far lower, weren't sought."]}, "run_times": ["r²SCAN+rVV10 relaxation of a clean slab (120 atoms): 717 s on 16 vCPUs (AMD EPYC).", "search for sites and paths on the learned potential PET-MAD-S v1.6.0 (121 atoms): 236 s on 8 vCPUs (Intel Xeon).", "r²SCAN+rVV10 single points that steer the search in the DFT code, 2 runs (121 atoms): 60 to 184 s each on 16 vCPUs (AMD EPYC).", "search for sites and paths on the learned potential PET-MAD-S v1.6.0, corrected to the DFT points so far, 3 runs (121 atoms): 199 to 326 s each on 8 vCPUs (Intel Xeon).", "r²SCAN+rVV10 points that settle a minimum, and its search for lower states, in the DFT code, 2 runs (121 atoms): 710 to 1,400 s each on 16 vCPUs (AMD EPYC, Intel Xeon).", "r²SCAN+rVV10 points that settle a saddle, and its search for lower states, in the DFT code (121 atoms): 833 s on 16 vCPUs (AMD EPYC).", "search for sites between the caps, on the learned potential PET-MAD-S v1.6.0 (121 atoms): 71 s on 16 vCPUs (AMD EPYC).", "search for sites between the caps, on the learned potential PET-OMAD-S v1.0.0 (121 atoms): 59 s on 16 vCPUs (AMD EPYC).", "r²SCAN+rVV10 single point of a clean slab, with the search for lower states, in the DFT code (120 atoms): 526 s on 16 vCPUs (AMD EPYC).", "r²SCAN+rVV10 states of a free atom in the DFT code (1 atoms): 449 s on 8 vCPUs (Intel Xeon).", "r²SCAN+rVV10 points that settle a minimum, and its search for lower states, in the DFT code (121 atoms): 109 s on one H100.", "rev-vdW-DF2 relaxation of a clean slab, 2 runs (120 atoms): 29 to 290 s each on 16 vCPUs (AMD EPYC).", "rev-vdW-DF2 points that settle a minimum, and its search for lower states, in the DFT code (121 atoms): 56 s on one H100.", "RPBE relaxation of a clean slab, 2 runs (120 atoms): 26 to 281 s each on 16 vCPUs (AMD EPYC).", "RPBE points that settle a minimum, and its search for lower states, in the DFT code (121 atoms): 31 s on one H100.", "r²SCAN+rVV10 single points for the adatom's vibrations in the DFT code, 2 runs (121 atoms): 331 to 786 s each on 16 vCPUs (Intel Xeon).", "rev-vdW-DF2 single point of a clean slab, with the search for lower states, in the DFT code (120 atoms): 359 s on 16 vCPUs (AMD EPYC).", "rev-vdW-DF2 states of a free atom in the DFT code (1 atoms): 90 s on 8 vCPUs (AMD EPYC).", "rev-vdW-DF2 points that settle a minimum, and its search for lower states, in the DFT code (121 atoms): 601 s on 16 vCPUs (Intel Xeon).", "rev-vdW-DF2 points that settle a saddle, and its search for lower states, in the DFT code (121 atoms): 470 s on 16 vCPUs (Intel Xeon).", "RPBE single point of a clean slab, with the search for lower states, in the DFT code (120 atoms): 257 s on 16 vCPUs (AMD EPYC).", "RPBE states of a free atom in the DFT code (1 atoms): 87 s on 8 vCPUs (AMD EPYC 9755).", "RPBE points that settle a minimum, and its search for lower states, in the DFT code (121 atoms): 448 s on 16 vCPUs (Intel Xeon).", "RPBE points that settle a saddle, and its search for lower states, in the DFT code (121 atoms): 408 s on 16 vCPUs (AMD EPYC)."]}